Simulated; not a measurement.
{"formula": "Mg3CrPt12", "space_group": "P4/mmm", "property": "orbital make-up of the electronic states", "method": {"name": "r²SCAN, with Löwdin's projections of the states", "program": "our DFT code", "known_error": "In our tests on 61 crystals, our DFT code and VASP agreed within 0.05 eV on a centre and 1 point on a share nine times in ten, but another choice of orbitals often changes a share by 10 to 60% of itself, and typically moves a centre by 0.1 eV, or by 0.3 for an early metal's d and 0.7 for a metal's p."}, "notes": ["Our DFT code projects the states on free atoms' orbitals, made orthogonal by Löwdin's method, and our own script averages over energy, so counts and shares are approximate.", "A shell's centre is the mean energy of the middle 80% of its filled states, over all its element's atoms, and its marks are the means around their 10% and 90% points. Its count includes its share of the bonds, so a formally empty shell has one too.", "Energies are from the Fermi level, and states are counted down to −12 eV, or −17 for Cr 3d. A shell may have gaps between its marks, so its centre is a mean and needn't be a level. Weight in a distant band can pull a mark far out, and the centre too.", "Densities of states are of both spins, and are converged to about 5%, except beside narrow peaks and in dips. Those at the Fermi level are averaged over about 0.1 eV, so beside a steep edge they take in its tail.", "The rest of the states lies in shells that aren't named, such as most elements' outer s, or in no orbital, as between the atoms. Most metals' empty p shells aren't projected on, so their neighbours' counts and shares take in part of that weight.", "These states are calculated without spin–orbit coupling, which would split Pt 5d.", "The remaining notes are on the crystal's structure and ground state.", "r²SCAN can give a metal moments that are too large, or that the real one lacks, and can choose the wrong order."], "caution": "The crystal's structure or ground state is in some doubt; see the notes after the results.", "values": {"filled_shells": {"Cr 3d": {"electrons_per_atom": 4.9, "centre_eV": -2.11, "lower_mark_eV": -5.4, "upper_mark_eV": -0.3}, "Pt 5d": {"electrons_per_atom": 9.0, "centre_eV": -3.42, "lower_mark_eV": -5.8, "upper_mark_eV": -1.1}}, "states_at_the_fermi_level_per_eV_per_atom": 0.89, "mean_states_per_eV_per_atom_in_ranges_from_the_fermi_level": {"−1.5 to 0 eV": 0.87, "−0.3 to 0 eV": 0.82, "0 to 0.3 eV": 0.85, "0 to 1.5 eV": 0.39}, "shares_at_the_fermi_level_percent": {"Pt 5d": 75, "Cr 3d": 9, "the rest": 15}, "states_at_the_fermi_level_per_eV_per_atom_of_its_element": {"Cr 3d": 1.34, "Pt 5d": 0.89}}, "structure": {"cell": {"a": 3.925, "c": 15.649}, "sites": [["Mg", "1a", 0, 0, 0], ["Mg", "2g", 0, 0, 0.2498], ["Cr", "1b", 0, 0, 0.5], ["Pt", "1c", 0.5, 0.5, 0], ["Pt", "1d", 0.5, 0.5, 0.5], ["Pt", "2h", 0.5, 0.5, 0.2516], ["Pt", "4i", 0, 0.5, 0.1254], ["Pt", "4i", 0, 0.5, 0.3779]], "relaxed_in": "r²SCAN", "starting_structure": "a calculated one from the Alexandria database"}, "ground_state": {"method": "r²SCAN", "program": "our DFT code", "energy_above_hull_meV_per_atom": 0, "magnetic_order": "antiferromagnetic"}, "notes_on_the_results": {"notes": ["Within 1.5 eV of the Fermi level the density of states, per eV and atom and averaged over about 0.1 eV, is highest (1.44) at the lower end of that range. Within 1.5 eV of the Fermi level it is lowest (0.12) at +1.40 eV.", "The remaining notes are on the crystal's structure and ground state.", "A non-collinear magnetic order, of which none was calculated, is likely to be lower."]}, "run_times": {"this_property": ["Our DFT code, r²SCAN single point with density of states (32 atoms, 135 k-points, 765-point k-mesh for the density of states, spin-polarised): 10 min on 16 vCPUs (AMD EPYC)."]}}